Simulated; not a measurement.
{"formula": "VRh3", "space_group": "Pm-3m", "property": "phonon spectrum", "method": {"name": "harmonic phonons by finite displacements in r²SCAN", "program": "The DFT code for the forces and phonopy 4.13 for the interpolation, with our own scripts for the force constants and sums", "known_error": "In our tests on crystals that r²SCAN makes metals without moments, the entropy at 298 K was typically 2% from the measured one and at worst 13% too low (13 crystals), the highest optical frequency at Γ, without any longitudinal shift, typically 4% and at worst 14% (14), and the zone's boundary wasn't tested."}, "notes": ["The force constants are from frozen waves at 5 distinct wavevectors, on a superlattice that is at least 10 Å across.", "The electrons are smeared by 0.15 eV, which weakens any anomaly that comes from the Fermi surface.", "The sums over the modes are given whether or not the crystal survives to each temperature, and leave out anharmonicity, thermal expansion and the electrons' part.", "The k-points can move a metal's low modes far: in our tests a denser mesh raised one by half in one metal, and made a large imaginary one real in another.", "An instability that the Fermi surface causes between the calculated wavevectors could be missed, as could a weak one to a uniform strain.", "The Debye temperature is that of a Debye spectrum with the same mean frequency, and can lie far from the usual one, which rests on the sound waves.", "The dispersion's lines are in the reciprocal axes of the conventional cell, and run from Γ up to the wave that doubles the primitive cell. A point with * is interpolated, which is least sure for the lowest branches, and can make a real mode imaginary.", "The remaining notes are on the crystal's structure and ground state.", "A real form can lie above another if it is made at high pressure or temperature. DFT can also misrank two forms, as r²SCAN puts rutile above anatase, and hcp Co above bcc."], "caution": "The crystal's structure or ground state is in some doubt; see the notes after the results.", "structure": {"cell": {"a": 3.774}, "sites": [["V", "1a", 0, 0, 0], ["Rh", "3c", 0, 0.5, 0.5]], "relaxed_in": "r²SCAN", "starting_structure": "a measured one from the Crystallography Open Database"}, "values": {"has_imaginary_modes": false, "highest_frequency_cm-1": 286, "optical_frequencies_at_gamma_cm-1": [128, 128, 128, 159, 159, 159, 231, 231, 231], "frequencies_at_zone_boundary_cm-1": {"R": [81, 81, 81, 110, 110, 110, 157, 157, 192, 192, 192, 286], "M": [103, 165, 165, 167, 167, 177, 201, 201, 201, 217, 223, 268], "X": [131, 131, 139, 139, 177, 184, 184, 191, 236, 236, 236, 264]}, "dispersion_cm-1": {"(ζ, 0, 0)": {"ζ = 0": [0, 0, 0, 128, 128, 128, 159, 159, 159, 231, 231, 231], "ζ = 1/8*": [46, 46, 73, 136, 136, 153, 159, 159, 162, 232, 232, 234], "ζ = 1/4*": [85, 85, 132, 149, 149, 163, 163, 168, 204, 234, 234, 239], "ζ = 3/8*": [114, 114, 148, 148, 174, 174, 177, 177, 236, 236, 237, 250], "ζ = 1/2": [131, 131, 139, 139, 177, 184, 184, 191, 236, 236, 236, 264]}, "(ζ, ζ, 0)": {"ζ = 0": [0, 0, 0, 128, 128, 128, 159, 159, 159, 231, 231, 231], "ζ = 1/8*": [52, 63, 103, 144, 144, 156, 160, 166, 173, 230, 232, 239], "ζ = 1/4*": [92, 110, 148, 162, 162, 173, 178, 185, 220, 224, 230, 253], "ζ = 3/8*": [108, 145, 151, 164, 170, 194, 198, 206, 206, 216, 225, 264], "ζ = 1/2": [103, 165, 165, 167, 167, 177, 201, 201, 201, 217, 223, 268]}, "(ζ, ζ, ζ)": {"ζ = 0": [0, 0, 0, 128, 128, 128, 159, 159, 159, 231, 231, 231], "ζ = 1/8*": [65, 65, 124, 148, 148, 149, 168, 168, 189, 230, 230, 243], "ζ = 1/4": [100, 100, 125, 164, 164, 182, 182, 189, 213, 213, 241, 261], "ζ = 3/8*": [96, 100, 100, 138, 138, 174, 174, 179, 191, 191, 206, 279], "ζ = 1/2": [81, 81, 81, 110, 110, 110, 157, 157, 192, 192, 192, 286]}}, "density_of_states": {"bin_width_cm-1": 20, "percent_of_modes": [0, 0, 0, 1, 3, 9, 8, 11, 18, 17, 12, 12, 4, 4, 0]}, "mean_frequency_cm-1": 178, "mean_frequency_by_element_cm-1": {"V": 188, "Rh": 175}, "debye_temperature_of_the_mean_frequency_K": 342, "widest_gap_cm-1": 0, "zero_point_energy_meV_per_atom": 33.1, "vibrational_free_energy_meV_per_atom": {"50 K": 33, "100 K": 30, "200 K": 14, "298 K": -12, "600 K": -137, "1000 K": -362}, "vibrational_entropy_J_per_K_mol_atoms": {"50 K": 1.7, "100 K": 8.5, "200 K": 21.5, "298 K": 30.5, "600 K": 47.4, "1000 K": 60.0}, "isochoric_heat_capacity_J_per_K_mol_atoms": {"50 K": 5.0, "100 K": 14.9, "200 K": 21.7, "298 K": 23.4, "600 K": 24.5, "1000 K": 24.8}, "isochoric_specific_heat_at_298_K_J_per_g_K": 0.26, "mean_on_site_force_constant_N_per_m": {"V": 109, "Rh": 201}, "rms_displacement_along_one_axis_at_298_K_Å": {"V": 0.069, "Rh": 0.058}, "rms_displacement_along_one_axis_at_0_K_Å": {"V": 0.043, "Rh": 0.032}}, "ground_state": {"method": "r²SCAN", "program": "dft", "energy_above_hull_meV_per_atom": 9, "magnetic_order": "none"}, "notes_on_the_results": {"notes": ["The zone's boundary is listed only where a wave doubles the cell. The softest mode there has 100% of its kinetic energy on Rh. Rh moves furthest.", "The spectrum has no gap wider than 6 cm⁻¹.", "The remaining notes are on the crystal's structure and ground state.", "The crystal lies 9 meV per atom above another structure of this formula, one from the Materials Project in space group P6_3/mmc."]}, "run_times": {"this_property": ["r²SCAN single point (4 atoms, 3,456 k-points): 13 s on 4 vCPUs (AMD EPYC).", "r²SCAN single point, 8 runs: from 21 s (4 atoms, 3,456 k-points) to 3.9 min (16 atoms, 864 k-points) on 16 vCPUs, summing to 11 min.", "phonopy, phonon spectrum and thermal properties from given force constants (4 atoms): 1 s on 4 vCPUs (AMD EPYC).", "phonopy, phonon density of states from given force constants (4 atoms): 1 s on 4 vCPUs (AMD EPYC).", "phonopy, phonon dispersion from given force constants (4 atoms): 1 s on 4 vCPUs (AMD EPYC).", "Together these used 2.9 vCPU-hours."]}}